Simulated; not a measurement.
{"formula": "Pb2CdO2F2", "space_group": "C2/m", "property": "refractive index and optical absorption", "method": {"name": "r²SCAN+rVV10 by independent particles, moved to HSE06's gap, without excitons, local fields, phonons or spin–orbit coupling", "program": "dft", "known_error": "In our tests on 54 crystals with direct gaps over 1.2 eV, it missed the refractive index measured below the gap by 3% on average, while Abbe numbers were about a quarter too high, and absorption near the edge was often only half the measured."}, "notes": ["Local fields would lower the index and the absorption most for light polarised perpendicular to its layers. In our tests on four layered semiconductors, that index less the one within the layers was 0.2 to 0.6 too high, so a large birefringence may be half the real one, and a small one many times too small or of the wrong sign. If p, d or f levels of Pb form a band edge, spin–orbit coupling mixes them, which can shrink the spread between polarisations.", "The onsets share the error of HSE06's gap. In our tests on 150 semiconductors to which it gave 1 to 4 eV, HSE06 missed the measured gap by 0.3 eV on average, and was up to about 1 eV too narrow in ionic ones.", "In our tests on five halides of Tl or Pb, HSE06's gap with the coupling was 0.4 to 1.0 eV narrower than the measured one.", "Coordinates of k are in the reciprocal axes of the conventional cell.", "The remaining notes are on the crystal's structure and ground state.", "The gap in r²SCAN+rVV10 is typically 20 to 30% too narrow, by our tests."], "caution": "Some of these results are doubtful; see the notes after them.", "structure": {"cell": {"a": 11.197, "b": 3.609, "c": 6.859, "beta": 118.46}, "sites": [["Pb", "4i", 0.1903, 0, 0.6712], ["Cd", "2a", 0, 0, 0], ["O", "4i", 0.1809, 0, 0.3159], ["F", "4i", 0.3826, 0, 0.0527]], "relaxed_in": "r²SCAN+rVV10", "starting_structure": "a calculated one from the Open Quantum Materials Database"}, "values": {"refractive_index_at_long_wavelengths": 2.06, "electronic_permittivity": 4.23, "refractive_index_at_589_nm": 2.13, "refractive_index_at_589_nm_by_polarisation": {"at 11° from c": 2.06, "along b": 2.15, "at 17° from a": 2.18}, "birefringence_at_long_wavelengths": 0.09, "birefringence_at_589_nm": 0.123, "abbe_number": 18, "onset_of_direct_absorption_at_1_per_μm_eV": 3.47, "onset_above_band_gap_eV": 0.16, "onset_of_direct_absorption_at_10_per_μm_eV": 4.26, "direct_absorption_at_589_nm_per_μm": 0, "efficiency_of_an_ideal_solar_cell_0.5_μm_thick_by_direct_absorption_percent": 1.3}, "ground_state": {"method": "r²SCAN+rVV10", "program": "dft", "energy_above_hull_meV_per_atom": 28, "magnetic_order": "none"}, "notes_on_the_results": {"notes": ["Every transition is moved up by 0.73 eV, which makes the least direct gap 3.45 eV, as in HSE06. The band gap in HSE06 is 3.31 eV, and without phonons nothing is absorbed between the two.", "The transition across r²SCAN+rVV10's least direct gap, at a point near k = (0.57, 0, −0.51), is allowed: its Kane energy 2|p|²/m is 1.21 eV, as a mean over polarisations.", "Some polarisation reaches 1 per μm at 3.45 eV, and at 4.30 eV all of them do, a spread of 0.85 eV. The first polarisation lies at 5° from a and the last along b, 90° apart.", "Up to 10 eV, the mean ε₂, smoothed by 0.1 eV, has peaks of 5.6 at 5.4 eV and 5.4 at 6.5 eV.", "Spin–orbit coupling, which is left out, narrows the least direct gap by 0.10 eV, and may move the onsets by as much."]}, "run_times": {"this_property": ["HSE06 single point with band energies (7 atoms, 80 k-points, bands at 4 k-points): 12 s on 16 vCPUs (Intel Xeon).", "r²SCAN+rVV10 single point with independent-particle optics (7 atoms, 144 k-points, 63 bands, k·p interpolation between the k-points): 34 s on 4 vCPUs (Intel Xeon).", "r²SCAN+rVV10 single point with independent-particle optics (7 atoms, 144 k-points, 1 k-point for the optics, 13 empty bands): 22 s on 4 vCPUs (Intel Xeon).", "Together these used 6.9 vCPU-minutes."]}}